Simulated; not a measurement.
{"material": "amorphous SiO₂/largely crystalline HfO₂ with an oxide layer of Mg, at 10.9×10¹⁴ cations/cm²", "family": "thinner and thicker dipole layers between amorphous silica and largely crystalline hafnia", "design": {"dopant": "Mg", "codopant": null, "share": 50, "cations": 12}, "added_cations_1e14_per_cm2": {"Mg": 10.88}, "method": "Learned potentials made this structure. NEP89 quenched the two films, and PET-MAD relaxed them, and then, with every mass set to 25 u, melted the middle of the stack at 5000 K, held it at 3200 K for 4.5 ps, cooled it to 1400 K in 9 ps and then to 100 K, and relaxed it. r²SCAN at 500 eV (PAW, Γ point, dipole correction) then relaxed it for up to 12 steps, towards 0.12 eV/Å. Atoms tagged 0 stayed where the potentials put them, and those tagged 2 moved as one body. The undoped stacks' and crystalline oxides' values were calculated beforehand in the DFT code, with the same PAW files. A threshold shift is the vacuum step of a blank, which is the same stack with a layer of HfO₂, less this stack's. The blank's layer has as many cations as this one. What HSE06 adds to the blank is taken from a blank with eight. No cell was tested for whether bonds still join the silica to the hafnia.", "check_against_measurements": "At this dose the method failed its check. With La, Al and Y, mean shifts from the blank were 0.37 V off, where predicting no shift gives 0.29, though the three came out in the measured order. From the stack with no layer, which wasn't the check's zero, they were 0.20 V off. The measured values were interpolated or scaled from other doses, and the other elements and quantities are unchecked at this one. Measured with Mg alone, in other stacks: −0.2 V (Ritzenthaler et al., ICICDT 2015) and −0.5 V (Sato et al., VLSI Symposium 2008), both at unknown doses.", "limits": "There is no silicon channel, gate metal or fixed charge, and the layer was put at the interface by hand. The potentials have no explicit long-range electrostatics. PET-MAD's energies favour large dipoles more than r²SCAN's do, so it probably exaggerates differences between layers. The slab's free faces can set its gap. The melt's height is fixed by an assumed volume for each oxide, which the added thickness mostly repeats.", "note": "This is one small glass. Its step scatters from glass to glass by 0.6 to 1.2 V, depending on the layer, so only the mean of many is a prediction. A state's shares are as the DFT code divides it among the atoms, and another division would give other shares.", "zero_of_the_shifts": "The blank only adds HfO₂ to HfO₂, which should shift nothing, yet its vacuum step lies 0.41 ± 0.05 V from that of the stack with no layer, for an unknown cause. So the zero of these shifts is unsure by about that much, and those from the blank were mostly more negative than the measured ones.", "threshold_shift_of_all_cells_V": {"mean": -0.498, "standard_error": 0.091, "cells": 128, "mean_from_the_stack_with_no_layer": -0.088}, "r2SCAN": {"vacuum_step_hafnia_less_silica_eV": -1.185, "slab_gap_eV": 4.477, "highest_filled_state_shares": {"Si": 0.02, "O": 0.94, "Hf": 0.02, "Mg": 0.02}, "lowest_empty_state_shares": {"Si": 0.0, "O": 0.4, "Hf": 0.6, "Mg": 0.0}, "threshold_shift_V": -0.478, "largest_force_left_eV_per_angstrom": 0.054, "dopants": {"Mg": {"effective_coordination_number": 4.42, "oxygen_bond_angstrom": 2.038, "share_of_its_oxygens_on_Si": 0.42, "share_of_its_oxygens_on_Hf": 0.74}}, "Si_O_Si_bridges": 37, "oxygens_on_one_Si": 21, "O_O_bonds": 0}, "structure_from_the_learned_potentials": {"cell_angstrom": [10.5, 10.5, 29.0], "elements": "Si O O Si O O O O O O O O O O Si O O O O Si O Si O Si O O O Si O O Si O Si Si O O O O O Si O O Si Si Si Si Si O O O O O O Si Si O O O Si Si Si Si O O O O O O Si Si O O O O O Hf O O Hf Hf O O O Hf Hf O Hf O Hf O O Hf O O O O O O O O O O Hf Hf O Hf O Hf Hf Hf O O Hf O O O O O O O O Hf O O O O O O Hf O O Hf O Hf Hf O Hf O Hf Hf Hf O O O O O Mg O O O Mg Mg Mg Mg Mg Mg Mg O O O O Mg Mg Mg Mg O O O", "tags": "011000001100101101111111010100100110011011101011111001101100001100000110122221121212221222111222221221211121111121112211121121211222111122212122111111111111111111111111", "positions_angstrom": [[5.218, 5.362, 8.191], [10.165, 4.984, 13.497], [8.074, 3.963, 9.658], [4.324, 3.213, 6.302], [1.137, 1.319, 6.118], [6.629, 0.207, 6.32], [0.399, 10.289, 8.272], [4.559, 6.758, 7.632], [1.672, 5.516, 9.142], [3.873, 1.255, 12.978], [2.836, 3.386, 5.66], [2.194, 7.564, 6.848], [1.04, 8.061, 9.959], [7.838, 1.337, 8.438], [1.694, 3.82, 9.349], [9.812, 6.032, 10.224], [4.456, 1.588, 6.431], [9.241, 9.192, 10.141], [1.469, 6.045, 11.734], [8.891, 1.39, 12.571], [5.55, 5.247, 9.777], [4.484, 9.705, 9.62], [3.646, 10.332, 10.857], [6.571, 4.274, 10.61], [0.028, 6.51, 5.699], [8.422, 10.379, 12.9], [10.154, 7.907, 7.853], [0.917, 6.49, 10.216], [5.563, 3.87, 5.426], [4.366, 4.037, 7.724], [3.78, 10.246, 12.492], [4.326, 9.26, 6.479], [7.028, 4.199, 6.128], [9.525, 4.743, 9.281], [0.07, 3.582, 9.655], [3.38, 8.829, 8.844], [7.637, 2.713, 6.336], [5.622, 8.671, 10.202], [6.869, 4.821, 12.024], [1.472, 2.885, 6.396], [1.8, 6.404, 14.293], [7.453, 0.66, 15.336], [5.72, 8.176, 11.75], [0.607, 7.782, 6.53], [3.912, 2.45, 14.084], [0.201, 0.11, 6.651], [7.009, 8.37, 18.914], [7.188, 7.831, 12.345], [10.448, 1.66, 13.014], [5.187, 2.102, 15.05], [4.71, 7.026, 12.285], [1.792, 2.91, 7.988], [9.182, 0.542, 6.339], [0.613, 6.24, 13.177], [7.754, 2.173, 9.804], [9.522, 5.233, 7.749], [6.282, 2.665, 10.334], [3.965, 3.88, 13.401], [10.381, 8.952, 9.085], [7.81, 1.194, 6.836], [5.103, 0.162, 6.872], [3.623, 8.076, 7.418], [2.716, 3.591, 10.513], [8.696, 1.628, 10.949], [5.194, 0.178, 8.48], [0.514, 9.245, 5.815], [6.644, 5.122, 7.423], [0.252, 3.848, 5.923], [9.777, 5.136, 6.162], [6.479, 1.759, 15.944], [2.566, 2.168, 14.972], [8.309, 4.967, 5.44], [1.669, 5.004, 17.755], [5.383, 8.508, 21.749], [5.384, 5.789, 21.565], [1.886, 7.044, 23.147], [1.886, 5.79, 21.565], [2.898, 7.85, 16.055], [6.082, 7.905, 16.134], [5.381, 1.788, 23.138], [5.845, 6.356, 17.521], [3.631, 0.495, 23.503], [3.752, 9.861, 19.862], [7.132, 9.626, 22.035], [0.134, 4.381, 22.053], [1.88, 3.264, 21.756], [1.256, 8.446, 14.974], [7.13, 2.936, 23.572], [8.88, 1.788, 23.141], [8.883, 3.267, 21.76], [8.081, 2.565, 13.359], [7.335, 3.283, 18.379], [3.74, 4.33, 16.364], [7.132, 8.19, 23.569], [1.876, 0.54, 21.552], [8.887, 5.795, 21.571], [8.88, 0.542, 21.552], [1.885, 8.51, 21.749], [6.825, 7.14, 19.928], [0.131, 2.935, 23.574], [5.381, 0.538, 21.551], [7.196, 3.266, 16.165], [3.633, 4.378, 22.045], [2.05, 0.584, 19.324], [0.064, 4.727, 19.919], [5.261, 5.761, 19.349], [3.635, 8.192, 23.568], [3.266, 3.489, 18.086], [8.794, 3.944, 14.579], [0.723, 1.654, 14.809], [7.827, 5.6, 14.967], [3.452, 4.564, 19.863], [5.384, 7.042, 23.148], [1.553, 2.295, 18.297], [8.864, 5.032, 17.752], [3.88, 1.726, 19.017], [7.13, 0.494, 23.508], [3.636, 5.747, 23.52], [7.031, 1.798, 19.783], [5.718, 8.991, 18.057], [0.312, 10.273, 15.222], [3.634, 9.627, 22.031], [7.262, 4.658, 19.894], [5.375, 3.966, 18.3], [7.134, 5.747, 23.525], [7.272, 9.726, 19.831], [8.884, 8.513, 21.757], [1.885, 9.728, 17.939], [8.89, 0.698, 19.403], [5.384, 3.263, 21.754], [0.141, 5.748, 23.528], [1.88, 1.788, 23.14], [9.174, 2.436, 18.546], [5.452, 0.575, 19.313], [8.903, 6.082, 19.447], [0.151, 7.257, 19.295], [0.135, 9.629, 22.033], [0.128, 0.494, 23.508], [8.886, 7.045, 23.153], [1.733, 6.035, 19.491], [7.133, 4.381, 22.05], [9.15, 10.211, 17.76], [3.631, 2.936, 23.569], [0.138, 8.191, 23.567], [10.184, 3.055, 15.773], [0.162, 10.243, 19.915], [8.974, 8.688, 11.98], [0.004, 7.804, 16.317], [7.818, 8.386, 15.36], [6.156, 1.404, 17.503], [6.794, 9.829, 14.0], [0.071, 8.867, 18.126], [3.303, 4.805, 11.885], [0.057, 3.674, 17.936], [4.03, 7.824, 14.125], [5.606, 4.87, 16.136], [6.577, 6.157, 13.385], [2.786, 9.287, 13.367], [5.32, 9.582, 12.585], [8.242, 7.742, 18.054], [5.171, 9.221, 15.115], [3.476, 8.598, 17.988], [8.911, 9.938, 15.895], [2.556, 5.823, 16.064], [8.827, 6.782, 16.285], [3.528, 6.966, 19.068], [10.443, 7.737, 13.24], [5.316, 6.485, 14.908]]}, "structure_after_r2SCAN": {"cell_angstrom": [10.5, 10.5, 29.0], "elements": "Si O O Si O O O O O O O O O O Si O O O O Si O Si O Si O O O Si O O Si O Si Si O O O O O Si O O Si Si Si Si Si O O O O O O Si Si O O O Si Si Si Si O O O O O O Si Si O O O O O Hf O O Hf Hf O O O Hf Hf O Hf O Hf O O Hf O O O O O O O O O O Hf Hf O Hf O Hf Hf Hf O O Hf O O O O O O O O Hf O O O O O O Hf O O Hf O Hf Hf O Hf O Hf Hf Hf O O O O O Mg O O O Mg Mg Mg Mg Mg Mg Mg O O O O Mg Mg Mg Mg O O O", "tags": "011000001100101101111111010100100110011011101011111001101100001100000110122221121212221222111222221221211121111121112211121121211222111122212122111111111111111111111111", "positions_angstrom": [[5.218, 5.362, 8.191], [10.32, 5.165, 13.433], [8.111, 3.98, 9.624], [4.324, 3.213, 6.302], [1.137, 1.319, 6.118], [6.629, 0.207, 6.32], [0.399, 10.289, 8.272], [4.559, 6.758, 7.632], [1.666, 5.565, 9.035], [3.972, 1.429, 12.81], [2.836, 3.386, 5.66], [2.194, 7.564, 6.848], [1.068, 8.11, 9.922], [7.838, 1.337, 8.438], [1.74, 3.876, 9.316], [9.854, 6.068, 10.207], [4.456, 1.588, 6.431], [9.228, 9.187, 10.116], [1.581, 6.149, 11.625], [9.056, 1.501, 12.478], [5.549, 5.226, 9.782], [4.479, 9.726, 9.584], [3.645, 10.416, 10.774], [6.633, 4.293, 10.597], [0.028, 6.51, 5.699], [8.594, 10.497, 12.859], [10.154, 7.907, 7.853], [0.951, 6.534, 10.138], [5.563, 3.87, 5.426], [4.366, 4.037, 7.724], [3.844, 10.407, 12.39], [4.326, 9.26, 6.479], [7.028, 4.199, 6.128], [9.569, 4.767, 9.282], [0.127, 3.629, 9.677], [3.38, 8.829, 8.844], [7.637, 2.713, 6.336], [5.655, 8.717, 10.109], [7.01, 4.925, 11.956], [1.472, 2.885, 6.396], [2.004, 6.608, 14.125], [7.54, 0.825, 15.158], [5.766, 8.28, 11.658], [0.607, 7.782, 6.53], [4.053, 2.666, 13.871], [0.201, 0.11, 6.651], [7.145, 8.592, 18.709], [7.226, 7.968, 12.275], [10.609, 1.812, 12.896], [5.326, 2.293, 14.817], [4.734, 7.133, 12.154], [1.792, 2.91, 7.988], [9.182, 0.542, 6.339], [0.772, 6.402, 13.074], [7.81, 2.193, 9.788], [9.522, 5.233, 7.749], [6.365, 2.673, 10.391], [4.173, 4.08, 13.17], [10.381, 8.952, 9.085], [7.81, 1.194, 6.836], [5.103, 0.162, 6.872], [3.623, 8.076, 7.418], [2.818, 3.748, 10.443], [8.839, 1.659, 10.855], [5.194, 0.178, 8.48], [0.514, 9.245, 5.815], [6.644, 5.122, 7.423], [0.252, 3.848, 5.923], [9.777, 5.136, 6.162], [6.583, 1.943, 15.745], [2.702, 2.435, 14.767], [8.309, 4.967, 5.44], [1.814, 5.21, 17.529], [5.505, 8.744, 21.508], [5.506, 6.025, 21.324], [2.009, 7.28, 22.906], [2.007, 6.026, 21.324], [3.012, 8.04, 15.912], [6.168, 8.123, 15.947], [5.503, 2.024, 22.897], [6.043, 6.57, 17.331], [3.753, 0.731, 23.262], [3.858, 10.072, 19.607], [7.254, 9.862, 21.794], [0.256, 4.617, 21.812], [2.002, 3.499, 21.515], [1.376, 8.658, 14.839], [7.252, 3.172, 23.332], [9.002, 2.024, 22.9], [9.005, 3.503, 21.519], [8.224, 2.696, 13.204], [7.46, 3.497, 18.182], [3.907, 4.518, 16.152], [7.254, 8.426, 23.328], [1.998, 0.776, 21.311], [9.009, 6.03, 21.33], [9.002, 0.777, 21.311], [2.007, 8.746, 21.508], [6.944, 7.373, 19.728], [0.253, 3.171, 23.333], [5.503, 0.773, 21.31], [7.335, 3.427, 15.976], [3.755, 4.614, 21.804], [2.163, 0.806, 19.076], [0.199, 4.949, 19.68], [5.393, 5.987, 19.131], [3.757, 8.428, 23.327], [3.398, 3.694, 17.868], [8.893, 4.106, 14.415], [0.877, 1.86, 14.687], [7.893, 5.745, 14.801], [3.574, 4.781, 19.634], [5.506, 7.278, 22.907], [1.684, 2.496, 18.018], [9.007, 5.273, 17.516], [3.991, 1.958, 18.842], [7.252, 0.73, 23.267], [3.758, 5.983, 23.279], [7.144, 2.014, 19.543], [5.856, 9.201, 17.847], [0.458, 10.482, 15.076], [3.756, 9.863, 21.79], [7.405, 4.891, 19.66], [5.512, 4.19, 18.092], [7.256, 5.983, 23.284], [7.397, 9.954, 19.61], [9.006, 8.749, 21.516], [1.982, 9.962, 17.687], [9.007, 0.923, 19.165], [5.506, 3.498, 21.513], [0.263, 5.984, 23.287], [2.002, 2.024, 22.899], [9.308, 2.676, 18.36], [5.556, 0.786, 19.08], [9.046, 6.312, 19.219], [0.304, 7.485, 19.085], [0.257, 9.864, 21.792], [0.25, 0.73, 23.268], [9.008, 7.281, 22.912], [1.866, 6.253, 19.259], [7.255, 4.617, 21.809], [9.24, 10.451, 17.518], [3.753, 3.172, 23.328], [0.26, 8.427, 23.326], [10.284, 3.236, 15.604], [0.282, 10.47, 19.671], [9.057, 8.769, 11.971], [0.087, 8.003, 16.13], [7.906, 8.558, 15.175], [6.201, 1.6, 17.283], [6.863, 10.009, 13.832], [0.158, 9.093, 17.915], [3.487, 5.074, 11.707], [0.185, 3.901, 17.712], [4.069, 7.958, 13.992], [5.767, 5.076, 15.964], [6.645, 6.28, 13.268], [2.85, 9.47, 13.278], [5.375, 9.715, 12.443], [8.415, 7.982, 17.889], [5.234, 9.425, 14.943], [3.572, 8.83, 17.784], [9.026, 10.121, 15.652], [2.727, 6.014, 15.886], [8.92, 6.957, 16.099], [3.663, 7.181, 18.833], [10.576, 7.884, 13.128], [5.388, 6.678, 14.761]]}, "run_times": ["melt and quench of 2 cells with the learned potential PET-MAD, 64 runs (168 atoms): 2,048 to 5,435 s each on 4 vCPUs (AMD EPYC, Intel Xeon).", "r²SCAN relaxation, 128 runs (168 atoms): 111 to 1,016 s each on 16 vCPUs (AMD EPYC, Intel Xeon).", "HSE06 single point, 4 runs (168 atoms): 385 to 671 s each on 16 vCPUs (AMD EPYC, Intel Xeon)."]}